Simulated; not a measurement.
{"formula": "Fe3SnC", "space_group": "Pm-3m", "property": "magnetic ordering temperature, exchange couplings and magnons", "method": {"name": "r²SCAN linear response, with a classical Monte Carlo", "program": "The DFT code and UppASD 6.0.2"}, "notes": ["The spins are turned slightly, with all the electrons free to relax, and the energy is mapped on E = −Σ J e·e over pairs of unit vectors, so a positive J favours parallel spins.", "The model leaves out anisotropy, which can hold a collinear order against a small gain.", "The Curie–Weiss temperature is much rougher than an ordering temperature, and can have the wrong sign where couplings compete.", "A coupling's neighbours are the number of such pairs that an atom of its first site has, on average.", "The values leave out spin–orbit coupling.", "The remaining notes are on the crystal's structure and ground state.", "r²SCAN puts the magnetic metals Cr, Fe and Co too low in energy beside many of their compounds, so one that has been made can seem unstable, most of all where that element is among its competing phases. r²SCAN puts grey tin, the reference for Sn, about 0.1 eV per atom too far below white tin, the metal (against the real difference in Mehl et al., arXiv:2010.07168). So a metal's formation energy can be about 0.1 eV too high for each Sn atom, as our fit to measured intermetallics also finds, with a wide scatter. That changes its energy above the hull only where elemental Sn is a competing phase.", "r²SCAN can give a metal moments that are too large, or that the real one lacks, and can choose the wrong order."], "caution": "Some of these results are doubtful; see the notes after them.", "structure": {"cell": {"a": 3.929}, "sites": [["Fe", "3c", 0, 0.5, 0.5], ["Sn", "1a", 0, 0, 0], ["C", "1b", 0.5, 0.5, 0.5]], "relaxed_in": "r²SCAN", "starting_structure": "a calculated one from the Materials Project"}, "values": {"neel_temperature_K": null, "mean_field_temperature_K": null, "curie_weiss_temperature_K": -167, "model_keeps_the_order": false, "magnon_bandwidth_meV": null, "mean_spins_with_what_they_induce_μB": {"Fe": 2.2}, "chief_couplings": [{"pair": "Fe–Fe", "distance_Å": 2.78, "neighbours": 4, "spins": "opposed", "J_meV": -37.5}, {"pair": "Fe–Fe", "distance_Å": 2.78, "neighbours": 4, "spins": "parallel", "J_meV": 37.3}, {"pair": "Fe–Fe", "distance_Å": 3.93, "neighbours": 2, "spins": "opposed", "J_meV": -22.0}, {"pair": "Fe–Fe", "distance_Å": 3.93, "neighbours": 4, "spins": "opposed", "J_meV": 4.4}, {"pair": "Fe–Fe", "distance_Å": 4.81, "neighbours": 4, "spins": "parallel", "J_meV": 6.6}, {"pair": "Fe–Fe", "distance_Å": 4.81, "neighbours": 8, "spins": "opposed", "J_meV": -1.9}, {"pair": "Fe–Fe", "distance_Å": 4.81, "neighbours": 4, "spins": "parallel", "J_meV": 1.3}, {"pair": "Fe–Fe", "distance_Å": 5.56, "neighbours": 8, "spins": "parallel", "J_meV": -5.6}, {"pair": "Fe–Fe", "distance_Å": 5.56, "neighbours": 2, "spins": "parallel", "J_meV": 4.5}, {"pair": "Fe–Fe", "distance_Å": 5.56, "neighbours": 2, "spins": "parallel", "J_meV": -1.0}, {"pair": "Fe–Fe", "distance_Å": 6.81, "neighbours": 2, "spins": "opposed", "J_meV": 3.1}, {"pair": "Fe–Fe", "distance_Å": 6.81, "neighbours": 4, "spins": "opposed", "J_meV": 1.9}, {"pair": "Fe–Fe", "distance_Å": 6.81, "neighbours": 2, "spins": "opposed", "J_meV": -1.5}, {"pair": "Fe–Fe", "distance_Å": 7.35, "neighbours": 32, "spins": "half opposed", "J_meV": {"from": -0.9, "to": 1.3}}]}, "ground_state": {"method": "r²SCAN", "program": "dft", "energy_above_hull_meV_per_atom": 171, "magnetic_order": "antiferromagnetic"}, "notes_on_the_results": {"notes": ["With all its spins parallel, the crystal lies 63 meV per spin above this order in r²SCAN, which is far more than in the model. So its spins don't follow the model, and none of these values can be relied on.", "In this calculation it is a metal.", "All of one atom's couplings add up to: Fe +347 meV. In such a sum each counts as positive where it favours this order. The model fades them out between 12 and 24 Å, and each sum is of the faded ones, though the chief couplings are given whole. Pairs that the crystal's symmetry relates have different couplings in this order, which no Heisenberg model on a rigid lattice would give. One cause may be that the order strains the cell, so that the pairs' lengths differ from those listed by up to 0.19 Å. The couplings are therefore averaged for all but the magnons, and then add up to: Fe −7.39 meV. In the model, parallel spins lie 18 meV per spin above this order, with the structure held.", "Cooled in UppASD, the model ends in a spiral or canted state, 49 meV per spin below this order. In that state the Fe–Fe pairs at 3.93 Å that are opposed in this order have a mean cosine of +0.28, and the Fe–Fe pairs at 5.56 Å that are parallel in this order have a mean cosine of −0.33.", "In a classical Monte Carlo (UppASD) the cooled state orders at 231 K, against 355 K in mean field. Since that state isn't the collinear order that was calculated, neither of its temperatures is given as a value. Couplings from small turns may not hold so far from the calculated order, so they suggest only that turning some spins would lower it.", "The response is on a k-mesh of 729 points, with a smearing of 0.1 eV.", "A metal's distant couplings converge slowly. In our test on 142 metals of up to 16 atoms, by the force theorem, a k-mesh 1.5 times as fine, with the couplings faded out by 36 Å, changed the mean-field temperature by a median 1%. It changed those stiffnesses and magnon speeds that we would give as values by a median 3%, and one in ten by over 14%, and it reversed the order's stability against small turns in 9 of the metals.", "The remaining notes are on the crystal's structure and ground state.", "In its magnetic order, a distortion strains the crystal by up to 2.8%, which is averaged out in the structure that is given."]}, "run_times": {"this_property": ["r²SCAN single point (10 atoms, 5×5×5 k-mesh, spin-polarised, light settings): 12 s on 4 vCPUs (AMD EPYC).", "r²SCAN single point with exchange couplings (10 atoms, 9×9×9 k-mesh, spin-polarised): 12 min on 4 vCPUs (Intel Xeon).", "UppASD, classical Heisenberg Monte Carlo temperature scan with the model's ground state and spin waves (6 spins and 8,574 couplings per cell, supercells of some thousands of spins): 17 min on 4 vCPUs (Intel Xeon).", "Together these used 2.0 vCPU-hours."]}}